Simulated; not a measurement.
{"formula": "Na2ZnSiO4", "space_group": "Pna2_1", "property": "band gap", "method": {"name": "HSE06, without phonons or spin–orbit coupling, but for the values that name the coupling", "program": "dft", "known_error": "In our tests on crystals other than halides to which it gave 4 to 6 eV, HSE06 missed 14 measured band gaps by 0.4 eV on average, nearly always too narrow, and 28 edges of absorption by as much, either way."}, "notes": ["Coordinates of k are in the reciprocal axes of the conventional cell."], "structure": {"cell": {"a": 10.816, "b": 5.229, "c": 7.087}, "sites": [["Na", "4a", 0.0921, 0.2525, 0], ["Na", "4a", 0.1571, 0.7883, 0.2468], ["Zn", "4a", 0.1564, 0.7982, 0.7493], ["Si", "4a", 0.094, 0.3034, 0.498], ["O", "4a", 0.0533, 0.7623, 0.9727], ["O", "4a", 0.1094, 0.6132, 0.5248], ["O", "4a", 0.1455, 0.1649, 0.689], ["O", "4a", 0.1694, 0.2196, 0.3067]], "relaxed_in": "r²SCAN", "starting_structure": "a calculated one from the Materials Project"}, "values": {"band_gap_eV": 5.07, "gap_type": "direct", "valence_top_at": "Γ", "conduction_bottom_at": "Γ", "least_direct_gap_eV": 5.07, "band_gap_with_spin_orbit_eV": 5.07}, "ground_state": {"method": "r²SCAN", "program": "dft", "energy_above_hull_meV_per_atom": 0, "band_gap_eV": 3.84, "magnetic_order": "none"}, "notes_on_the_results": {"notes": ["The valence bands are as high at a point near k = (0, 0.17, 0), to within 0.01 eV.", "Spin–orbit coupling doesn't change the gap in r²SCAN on this structure, and so is taken not to change HSE06's."]}, "run_times": {"this_property": ["HSE06 single point with band energies (32 atoms, 18 k-points, bands at 7 k-points): 41 s on 16 vCPUs (AMD EPYC).", "r²SCAN+SOC single point with band energies (32 atoms, 36 k-points, with a search for the band edges over many further k-points): 2.2 min on 16 vCPUs (AMD EPYC).", "Together these used 46 vCPU-minutes.", "Of these, the runs added for a study of the band edges with spin–orbit coupling (methods run: r²SCAN+SOC) used 35 vCPU-minutes.", "A calculation may also rest on runs that weren't added for it."]}}